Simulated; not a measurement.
{"film": "amorphous In–Zn oxide (In:Zn = 2:1)", "defect": "an oxygen vacancy", "series": "Oxygen vacancies in amorphous In–Zn oxide (In:Zn = 2:1), from site to site", "method": "Plane-wave PAW DFT in our DFT code, at the one k-point (¼, ¼, ¼) and at the film's own fixed lattice. r²SCAN found the structures, with the middle of a smooth cutoff at 330 eV in the searches and then at 540 eV. HSE06, DD-PBE0 and HISS are single points at those structures, at 510 eV. DD-PBE0 has 1/ε∞ = 0.246 of exact exchange, by the film's calculated ε∞, and HISS is a double range-separated hybrid. An even number of electrons was relaxed without spin, and then tested for a lower magnetic state in r²SCAN, but in the hybrids only at saddles with a narrow gap. \"HSE06, relaxed\" is no single point, but has each structure converged again in HSE06. At each charge DFT relaxed starting structures about the site, and for a full shell that stayed there a learned potential proposed more. The lowest form at the site was taken, which needn't be the lowest in the cell. Where hops were searched, it then settled, step by step, into any lower minimum that it reaches with its electrons kept, either over less than 0.2 eV or, if that minimum is no hop away, by a way no higher than its lowest hop. Values are for the settled form unless they say otherwise. A vacancy lies at that O site of the perfect film which is left over when all O are matched to those by the least movement, so it can move while trapped electrons stay on some of the same metals. An ionised one often settles at another site, and its main level then includes that move. Annealing, which wasn't done, would let an ionised one find lower sites and the glass close up further about it, and so raise its levels. A formation energy has the Fermi level at the conduction edge, counts O from ½O₂ and H from ½H₂ at rest, and has Kumagai and Oba's correction for a charge's images. A level (q/q′) is the Fermi level at which those charges tie. Levels are counted from the same method's conduction edge in the perfect cell, with its atoms at rest, so a negative one is in the gap and a positive one in the band. That edge is at Γ, from a 2×2×2 mesh. Electrons that spread over more than a quarter of the atoms are the band's, and give no value. Atoms' shares and charges, lengths and harmonic wavenumbers are r²SCAN's. A free energy adds the ideal gas and three modes for each atom that comes or goes, and no other change in the film's vibrations or edges. To see whether the glass itself had relaxed, each full shell's form was undone, with any missing O put back in the best of up to 25 holes. A form one hop away wasn't, and may include such a gain. It's the end of one of the lowest few hops, and others may end lower. In, Ga and Zn count as bonded to O within 2.65, 2.35 and 2.5 Å, and to H within 2.45, 2.2 and 2.25. A bond to O is broken or made if it passes that by 0.15 Å on both sides. Coordinates are in Å from the O, the vacant site, the H or the middle of two H.", "film's_making": "The film is modelled by 8 cubic, periodic and stoichiometric cells of 168 atoms, with no surface and no hydrogen of their own. A learned potential cooled each from a melt, at 30 K/ps from 1,900 to 700 K, at no pressure. Most compositions were cooled more slowly, but those like this one then tend to crystallise. r²SCAN relaxed the cells to zero pressure, though a cube keeps a shear stress of about 1 GPa, and aged them: it put a vacancy (neutral, and +2) or a proton at each O, or a hydride beside each metal atom, relaxed, undid that and relaxed again, and kept any form that was over 0.04 eV lower with no O–O or metal–metal bond. A wider search can still find lower ones. A sputtered or ALD film isn't made so, and its structure may differ.", "known_errors": "At 34 sites r²SCAN's search was repeated with twice the effort and another seed. Of their 60 forms, 49 kept their energy within 0.05 eV. Seven came out lower, by up to 0.4 eV (about 30% of r²SCAN's gap), and four higher, by up to 0.75. Forms in five compositions were relaxed again in cells eight times as large, in r²SCAN at the lower cutoff and with no new search. Some bare vacancies then gave their electrons to the band, and fell by 0.4 to 1.5 eV (30% of r²SCAN's gap or more), so the small cell can hold forms that a film wouldn't. They were all three neutral ones whose filled level lay within 0.3 eV of the conduction edge, three of 13 from there to 0.7, and seven of nine at +1 within 0.6, but none of 13 deeper forms. With electrons kept at the defect, 39 levels moved by 0.05 eV (root mean square; 4% of that gap), and 81 formation energies by 0.06, but 20 others, in which more than five atoms move over 0.5 Å, by 0.18 (15%). At the same structures, 16 r²SCAN levels differed in VASP by 0.04 eV, and 40 formation energies by 0.07 (root mean squares; 3 and 5% of the gap). From each method's conduction edge, 29 levels lay on average 0.57 eV higher in r²SCAN than in the RPA with G₀W₀'s edge, and 0.40 higher in HSE06 (19 and 14% of G₀W₀'s gap). DD-PBE0's and HISS's differed from the RPA's by 2 and 5% of it (root mean squares), though their gaps are 17% wider. Where the ionised vacancy barely stays at its site, how far it settles depends on the search. ", "lab_check": "We found no measured thermodynamic level or formation energy of this defect in an amorphous film, so those and their trends with composition are unchecked. In crystalline ZnO, each method makes the vacancy deep, with no stable +1 charge, as is observed. Its filled level's depth there was 32% (1.0 eV) less than its absorption peak's energy in HSE06, which misses our bar of 0.8 eV, and 9 to 11% less in DD-PBE0 and HISS. With no bar set, 53 neutral vacancies' filled levels in amorphous InGaZnO₄ were compared with the mean optical depths of states in two sorts of transistor, which were put down to vacancies only by comparison with DFT. On average HSE06's were 17 and 31% too shallow, DD-PBE0's 36 and 13% too deep, and HISS's within 15%. HSE06's gap of amorphous InGaZnO₄ is 21% under measured ones, and DD-PBE0's and HISS's are 8 to 9% over.", "cell": {"atoms": "In48 Zn24 O96", "side_Å": 13.0, "film's_density_g/cm³": 6.48}, "site": "cell 2, site 128 (In3), an O that was chosen at random, apart from its cell's others", "that_O_in_the_perfect_film": {"its_metals_(and_how_many_O_each_has)": "In at 2.13 Å (5 O), In at 2.14 Å (6 O), In at 2.16 Å (6 O)", "Bader_charge_e": -1.3, "electron's_potential_energy_over_the_mean_at_O_eV": 0.36, "atoms_within_3.5_Å_xyz": "O 0.00 0.00 0.00; In 1.09 1.11 1.46; In 0.37 -1.69 -1.26; In -1.75 0.75 -1.01; O -1.08 -0.71 -2.51; O 2.02 2.09 -0.20; O -0.68 1.40 2.53; O -2.94 -0.64 0.50; O 1.70 -0.62 -2.55; O -0.43 2.11 -2.31; In -1.99 -0.27 2.54; Zn 1.51 -2.01 2.06; In 2.91 0.58 -1.36; O -0.32 -1.77 2.74; O 1.41 -2.96 0.25; O -1.14 -3.02 -0.71; O 2.43 -0.29 2.22; Zn 0.45 3.26 -1.03"}, "cell's_gap_eV": {"r²SCAN": 0.71, "DD-PBE0": 2.46, "HISS": 2.69}, "calculated_static_permittivity_in_the_correction": 14.2, "charges": [{"charge": "+2", "starting_structures": "28, of which 1 went to another place or bonding", "film's_change": {"furthest_move": "O by 1.35 Å", "move_over_0.5_Å": "1 O and 1 In", "bonds_broken": "1 In–O", "bonds_made": "1 In–O"}, "atoms_within_3.5_Å_xyz": "O -0.80 1.04 1.26; In -1.84 0.78 -0.90; In 1.19 1.20 1.73; O -1.01 -0.68 -2.28; In 0.47 -2.05 -1.58; O 1.96 2.02 -0.07; O -0.43 2.04 -2.11; O -2.97 -0.66 0.45; O 1.73 -0.61 -2.48; In -2.01 -0.29 2.47; O -0.33 -1.75 2.70; Zn 1.50 -2.04 2.05; O 1.40 -2.94 0.20; In 2.96 0.59 -1.27; O 2.37 -0.32 2.33; O -1.14 -3.07 -0.73; Zn 0.44 3.29 -0.94", "formation_energy_eV": {"r²SCAN": 2.6, "DD-PBE0": 3.27}, "of_which_the_images'_correction_in_r²SCAN_eV": 0.38, "a_lower_form_one_hop_away": {"hop": "the vacancy moves", "barrier_in_r²SCAN_eV": 0.71, "formation_energy_eV": {"DD-PBE0": 2.38}}}, {"charge": "+1", "starting_structures": "4, of which 4 gave electrons to the conduction band", "no_form": "r²SCAN found none here, and the hybrids weren't tried."}, {"charge": "0", "starting_structures": "29, of which 13 gave electrons to the conduction band", "trapped_electrons": {"of_the_highest_filled_level": "In with 4 O has 24% (and gains 0.82 e), In with 4 O has 8% (and gains 0.26 e)", "closest_of_those_metals": "In–In at 3.24 Å, against 3.96 in the perfect film"}, "film's_change": {"furthest_move": "In by 0.76 Å", "move_over_0.5_Å": "1 In, 1 Zn and 1 O", "bonds_broken": "1 Zn–O", "bonds_made": "1 In–O and 1 Zn–O"}, "atoms_within_3.5_Å_xyz": "In 0.25 -1.23 -0.64; In 1.13 1.07 1.46; In -1.92 0.86 -1.05; O -1.17 -0.68 -2.38; O 2.02 2.00 -0.23; O -0.67 1.37 2.49; O 1.56 -0.69 -2.38; O -2.85 -0.62 0.47; O -0.46 2.07 -2.22; O -1.04 -2.92 -0.68; In -1.99 -0.30 2.57; O -0.31 -1.77 2.75; O 1.43 -2.94 0.41; In 2.97 0.51 -1.44; Zn 1.57 -2.02 2.20; O 2.48 -0.30 2.29; Zn 0.43 3.25 -0.97", "trapped_electrons'_Kohn–Sham_level_eV": {"r²SCAN": -0.52, "DD-PBE0": -1.65, "HISS": -1.53}, "formation_energy_eV": {"r²SCAN": 3.59, "DD-PBE0": 3.22, "HISS": 3.51}}], "level_(+2/0)_from_the_conduction_edge_eV": {"r²SCAN": 0.49, "DD-PBE0": -0.03, "HISS": -0.14}, "that_level_with_the_lower_forms_one_hop_away_eV": {"r²SCAN": 0.9, "DD-PBE0": 0.42, "HISS": 0.41}, "stable_charge_at_the_conduction_edge,_before_any_hop": {"r²SCAN": "+2", "DD-PBE0": "0", "HISS": "0"}, "those_methods_agree_on_it": false, "notes": ["At charge 0, r²SCAN's search found a way under 0.2 eV high on which it gives electrons to the conduction band.", "In DD-PBE0 and HISS, the other charge is the stable one after that hop.", "HSE06's relaxation of the perfect film moved an atom by 0.8 Å, so its formation energies may include a change of the film's own."], "note_on_the_runs": "A run of rough relaxations has up to four, with the time of all and the steps of the longest.", "run_times": ["rough r²SCAN relaxations of a search, in our DFT code, 19 runs (167 to 168 atoms): 47 to 506 s each on 4 vCPUs (AMD EPYC).", "relaxations with a learned potential, and not DFT, 2 runs (167 atoms): 8 to 13 s each on one shared H100.", "r²SCAN relaxation and single point, in our DFT code, 4 runs (167 to 168 atoms): 157 to 236 s each on 8 vCPUs (AMD EPYC).", "single points in HSE06, DD-PBE0, HISS, with the search for lower states, in our DFT code, 3 runs (167 to 168 atoms): 43 to 78 s each on one H200.", "HSE06 relaxation and single point, in our DFT code, 3 runs (167 to 168 atoms): 25 to 26 s each on one H200.", "rough r²SCAN relaxations of a search, in our DFT code, 3 runs (167 atoms): 71 to 182 s each on 8 vCPUs (AMD EPYC).", "the molecule O₂ in each method, in our DFT code (2 atoms): 246 s on 8 vCPUs (AMD EPYC).", "r²SCAN force constants by finite differences, in our DFT code (168 atoms): 171 s on 8 vCPUs (AMD EPYC).", "single points in r²SCAN, HSE06, DD-PBE0, HISS, with the search for lower states, in our DFT code (168 atoms): 145 s on one H200.", "single points in HSE06, with the search for lower states, in our DFT code (168 atoms): 40 s on one H200."]}